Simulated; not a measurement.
{"formula": "MgAg2Ge", "space_group": "P4/mmm", "property": "band gap", "method": {"name": "HSE06, without phonons or spin–orbit coupling", "program": "dft", "known_error": "In our tests HSE06 closed several narrow gaps, of up to 0.3 eV, and an optical one of 0.75 eV. A zero can also be false where the real crystal has a lower symmetry."}, "structure": {"cell": {"a": 4.113, "c": 4.151}, "sites": [["Mg", "1a", 0, 0, 0], ["Ag", "2e", 0, 0.5, 0.5], ["Ge", "1c", 0.5, 0.5, 0]], "relaxed_in": "r²SCAN", "starting_structure": "a calculated one from the Alexandria database"}, "values": {"band_gap_eV": 0.0}, "ground_state": {"method": "r²SCAN", "program": "dft", "energy_above_hull_meV_per_atom": 100, "band_gap_eV": 0.0, "magnetic_order": "none"}, "run_times": {"this_property": ["HSE06 single point with band energies (4 atoms, 250 k-points, bands at 9 k-points): 12 s on 16 vCPUs (AMD EPYC)."]}}